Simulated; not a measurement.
{"formula": "C10H12CuN6S2", "space_group": "P2_1/c", "property": "magnetic ground state among collinear orders", "method": {"name": "r²SCAN+rVV10", "program": "dft", "known_error": "On insulators without a U in our tests, it told rightly whether a magnet has a net moment or is an antiferromagnet in 124 of 135, missed measured ordered moments by 0.4 μB on average, and gave an order to 9 of 22 that really have none. Its competing phases and elements may have used any of our builds. Put on one zero, their energies agreed within 0.13 meV per atom in nine of ten, but about one magnetic run in fifty ended in another state."}, "notes": ["The moments are spins alone, and a site's is that within a sphere whose radius is about 0.4 of its atom's shortest bond.", "A label such as N2 counts that element's sites, in the structure's order.", "Without a U, the gap in r²SCAN+rVV10 of a compound with moments on an open d shell can be several times too narrow."], "caution": "Some of these results are doubtful; see the notes after them.", "values": {"magnetic_order": "ferromagnetic", "kind_of_order_is_decided_in_this_method": false, "net_moment_μB_per_formula_unit": 1.0, "magnetisation_T": 0.035, "site_moments_μB": {"Cu": 0.68, "N2": 0.06, "N3": 0.03}, "list_of_orders": [{"order": "spins opposed in all of the Cu–Cu pairs at 5.56 Å and none at 8.25 Å", "energy_meV_per_magnetic_atom": -0.1}, {"order": "spins opposed in all of the Cu–Cu pairs at 5.56 Å and all at 8.25 Å", "energy_meV_per_magnetic_atom": -0.1}, {"order": "spins opposed in none of the Cu–Cu pairs at 5.56 Å and half at 8.25 Å", "energy_meV_per_magnetic_atom": -0.1}, {"order": "spins opposed in all of the Cu–Cu pairs at 5.56 Å and half at 8.25 Å", "energy_meV_per_magnetic_atom": 0.0}, {"order": "parallel spins", "energy_meV_per_magnetic_atom": 0}]}, "structure": {"cell": {"a": 5.56, "b": 14.241, "c": 8.328, "beta": 93.41}, "sites": [["Cu", "2a", 0, 0, 0], ["C", "4e", 0.0975, 0.1045, 0.3066], ["C", "4e", 0.1234, 0.1856, 0.5723], ["C", "4e", 0.2189, 0.589, 0.0504], ["C", "4e", 0.2571, 0.5419, 0.1925], ["C", "4e", 0.4442, 0.1182, 0.9392], ["N", "4e", 0.0063, 0.128, 0.4468], ["N", "4e", 0.0577, 0.5518, 0.2811], ["N", "4e", 0.2762, 0.0808, 0.9903], ["H", "4e", 0.0229, 0.2508, 0.5832], ["H", "4e", 0.1299, 0.1475, 0.6859], ["H", "4e", 0.273, 0.1263, 0.2724], ["H", "4e", 0.3056, 0.2016, 0.5398], ["H", "4e", 0.3274, 0.5989, 0.9487], ["H", "4e", 0.413, 0.5029, 0.2367], ["S", "4e", 0.3268, 0.6693, 0.6327]], "relaxed_in": "r²SCAN+rVV10", "starting_structure": "a measured one from the Crystallography Open Database"}, "ground_state": {"method": "r²SCAN+rVV10", "program": "dft", "energy_above_hull_meV_per_atom": 213}, "notes_on_the_results": {"notes": ["By their coarse meshes of k-points, the list's energies can be several meV off.", "The lowest orders that were compared lie within 1 meV per magnetic atom of each other, so in this method the crystal would order only below about 10 K, if at all, unless other pairs of spins couple more strongly.", "Its volume ends 9% smaller than in the measured structure from which it began. The calculation leaves out thermal and zero-point expansion.", "The magnetic order is undecided, since the lowest states are too close to rank with confidence. One of them has opposed spins and no net moment, and the values are for another.", "This is the lowest state found from seven collinear starts. The list's distances and energies, per Cu, are from rougher runs with fewer k-points, on the structure relaxed from parallel spins. The differences below zero are too small for those runs to tell, and the lowest had no final run. In the rougher runs, an opposed order at −0.1 meV per Cu has a gap in r²SCAN+rVV10 that is 0.09 eV wider than parallel spins'. The list leaves out further states, from 0.0 up."]}}